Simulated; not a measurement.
{"formula": "Y2Mo4O15", "space_group": "P2_1/c", "property": "vacancy", "of": {"defect": "O vacancy", "site": ["O", "4e", 0.0523, 0.0292, 0.2914], "charge": 0}, "method": {"name": "r²SCAN supercell, relaxed in a fixed cell", "program": "dft", "known_error": "In 25 pure metals the vacancy's energy was 0.3 eV from the measured one on average and up to 1.1 eV off, and O's in twelve oxides 0.8 eV and up to 1.9; no alloy or metallic compound was checked, and of magnetic compounds only two oxides, whose O vacancies were 0.3 and 0.9 eV too high."}, "notes": ["It is in a supercell of 84 atoms that repeats every 11.0 Å.", "In the compound the chemical potential of O is at most its element's, and wherever it is lower, the vacancy costs less by as much.", "Only the neutral defect was calculated, though in a crystal with a gap a charged one may cost less.", "An element's sites are numbered in the order in which the structure lists them.", "The remaining notes are on the crystal's structure and ground state.", "In a wide-gap oxide of Ti, V, Nb, Ta, Mo or W, the gap in r²SCAN is typically 0 to 15% below the measured edge of absorption, by our tests."], "structure": {"cell": {"a": 6.818, "b": 9.605, "c": 10.587, "beta": 105.27}, "sites": [["Y", "4e", 0.2892, 0.0231, 0.7246], ["Mo", "4e", 0.1196, 0.0962, 0.1551], ["Mo", "4e", 0.4195, 0.7435, 0.9893], ["O", "2a", 0, 0, 0], ["O", "4e", 0.0523, 0.0292, 0.2914], ["O", "4e", 0.1108, 0.2227, 0.6461], ["O", "4e", 0.2557, 0.6352, 0.3843], ["O", "4e", 0.2814, 0.6529, 0.0821], ["O", "4e", 0.3767, 0.0567, 0.1812], ["O", "4e", 0.3802, 0.168, 0.9006], ["O", "4e", 0.4791, 0.1266, 0.6039]], "relaxed_in": "r²SCAN", "starting_structure": "a measured one from the Crystallography Open Database"}, "values": {"formation_energy_with_its_atom_put_in_its_element_eV": 4.87, "the_same_with_no_atom_moved_eV": 5.29, "element_as": "O₂ molecules", "change_of_net_moment_muB": 0.0}, "ground_state": {"method": "r²SCAN", "program": "dft", "energy_above_hull_meV_per_atom": 0, "magnetic_order": "none"}, "notes_on_the_results": {"notes": ["Of the sites that DFT relaxed, the cheapest is O2.", "Relaxing moves the nearest atom, Mo, by 0.14 Å outwards.", "The crystal's gap in r²SCAN is 3.76 eV, and the vacancy leaves 2.0 electrons in it, about 2.8 eV above the valence band.", "A learned potential (PET-OMat) gave DFT its first guesses, and found no other low minimum by pushing the atoms around this vacancy. Also relaxed: O3, 0.01 eV higher (its largest move is O's 0.23 Å and its highest filled level lies about 2.8 eV above the valence band); O6, 0.15 eV higher (its largest move is O's 0.56 Å, its shortest new contact is Mo–O at 2.01 Å and its highest filled level lies about 3.3 eV above the valence band); O4, 0.32 eV higher (its largest move is O's 0.35 Å and its highest filled level lies about 2.9 eV above the valence band); O7, 0.38 eV higher; O8, 0.40 eV higher. Further sites were relaxed only with that potential, which can't rule out O1 and O5."]}, "run_times": {"this_property": ["The learned potential PET-OMat, relaxations of a supercell with a vacancy (83 atoms, 8 defect positions): 2.9 min on 16 vCPUs (AMD EPYC).", "r²SCAN relaxation in a fixed cell, 15 runs (5 k-points): from 31 s (84 atoms, 6 steps) to 5.2 min (83 atoms, spin-polarised, 18 steps) on 16 vCPUs, summing to 20 min.", "r²SCAN single point, 31 runs: from 15 s (83 atoms, 5 k-points) to 3.0 min (83 atoms, 18 k-points, spin-polarised) on 16 vCPUs, summing to 31 min.", "r²SCAN single point (42 atoms, 10 k-points): 29 s on 4 vCPUs (AMD EPYC).", "Together these used 14 vCPU-hours.", "Its runs, timed or not, include those on the perfect crystal, but not any shared ones behind its element's energy."]}}